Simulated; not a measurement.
{"formula": "Ti2MoC3", "space_group": "Pnma", "property": "surface energy and work function", "of": {"face": "(1 0 0)", "termination": "MoC (out of Ti2MoC3), with Ti2C2 (out of Ti2MoC3) at 1.52 Å, Ti2MoC3 at 3.04 Å and Ti2MoC3 at 4.57 Å beneath it as cut"}, "method": {"name": "r²SCAN on a slab", "program": "dft", "known_error": "In our r²SCAN tests, work functions were 0.2 eV too low on average and up to 0.7 (37 faces of 16 crystals), and five elements' mean surface energies within 21% of measurement; compounds' are untested."}, "notes": ["The surface stress is rough: in our test on one face of a metal, it went from 0.8 to 1.9 N/m with the mesh and the thickness.", "The cut isn't flat, but goes round some atoms.", "The slab is bare and stoichiometric. A learned potential (PET-OMat) chose its cut and starting positions, from which r²SCAN relaxed it. A reconstruction may have been missed, and no other thickness was tried."], "structure": {"cell": {"a": 6.128, "b": 4.327, "c": 9.186}, "sites": [["Ti", "4c", 0.1211, 0.25, 0.249], ["Ti", "4c", 0.1261, 0.25, 0.5808], ["Mo", "4c", 0.1311, 0.25, 0.9067], ["C", "4c", 0.3733, 0.25, 0.4156], ["C", "4c", 0.3756, 0.25, 0.0835], ["C", "4c", 0.3762, 0.25, 0.7495]], "relaxed_in": "r²SCAN", "starting_structure": "a calculated one from the Alexandria database", "slab": {"atoms": 48, "thickness_A": 12.3, "surface_cell": {"a": 4.33, "b": 9.19, "gamma": 90.0}}}, "values": {"surface_energy_J_per_m2": 2.03, "work_function_eV": 4.1, "tensile_surface_stress_averaged_over_directions_N_per_m": 2.0, "outer_atoms_move_out_from_slab_middle_A": {"Mo": -0.28, "C": -0.06}}, "ground_state": {"method": "r²SCAN", "program": "dft", "energy_above_hull_meV_per_atom": 78, "magnetic_order": "none"}, "notes_on_the_results": {"notes": ["The cut breaks 30.2 Ti–Mo (2.99 to 3.14 Å), 15.1 Mo–C (2.12 to 2.27 Å), 15.1 Ti–C (2.14 to 2.18 Å), 15.1 Ti–Ti (3.06 to 3.08 Å) and 10.1 Mo–Mo (3.19 Å) bonds per nm², for the two new faces together.", "The remaining notes are on the crystal's structure and ground state.", "The crystal lies 78 meV per atom above another structure of this formula, one from our own calculations in space group P6_3/mmc."]}, "run_times": {"this_property": ["The learned potential PET-OMat, first guess at the structure, which DFT may not use (24 atoms): 8 s on 4 vCPUs (AMD EPYC).", "The learned potential PET-OMat, screening and relaxations of candidate slabs, 4 runs: from 39 s (at most 112 atoms, 1 face) to 2.0 min (at most 112 atoms, 12 faces) on 16 vCPUs, summing to 4.4 min.", "r²SCAN relaxation in a fixed cell (72 atoms, 24 k-points, cell with vacuum, 6 steps): 54 s on 16 vCPUs (AMD EPYC).", "r²SCAN single point, 2 runs: 3 s (24 atoms, 810 k-points) and 4 s (72 atoms, 54 k-points, cell with vacuum) on one H100 GPU.", "r²SCAN relaxation in a fixed cell, 2 runs (48 atoms, cell with vacuum): 54 s (36 k-points, 6 steps) and 90 s (54 k-points, 7 steps) on 16 vCPUs (AMD EPYC).", "r²SCAN single point, 4 runs: from 22 s (24 atoms, 858 k-points) to 66 s (48 atoms, 117 k-points, cell with vacuum) on 16 vCPUs (AMD EPYC), summing to 3.0 min.", "Together these used 2.8 vCPU-hours and 7 s of an H100.", "These runs were for 3 cuts of its faces together."]}}